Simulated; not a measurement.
{"formula": "FeCo6", "space_group": "C2/m", "property": "magnetic ground state among collinear orders", "method": {"name": "r²SCAN", "program": "dft", "known_error": "On metals of V to Ni other than oxides and halides in our tests, it told rightly whether a magnet has a net moment or is an antiferromagnet in 82 of 96, made strong magnets' net moments 14% too large on average, and gave moments to 13 of 22 that have no magnetic order. Its competing phases and elements may have used one too. Put on one zero, their energies agreed within 0.13 meV per atom in nine of ten, but about one magnetic run in fifty ended in another state."}, "notes": ["The moments are spins alone, and a site's is that within a sphere whose radius is about 0.4 of its atom's shortest bond.", "A label such as Co1 counts that element's sites, in the structure's order.", "Moments that are too large can reverse the polarisation's sign, as they do in iron.", "r²SCAN puts the magnetic metals Cr, Fe and Co too low in energy beside many of their compounds, so one that has been made can seem unstable, most of all where that element is among its competing phases.", "In our tests r²SCAN made most magnetic metals' net moments too large, a few by over half. A weak moment can be several times too large, and even a large one may not be real."], "caution": "Some of these results are doubtful; see the notes after them.", "structure": {"cell": {"a": 8.429, "b": 3.969, "c": 4.662, "beta": 95.77}, "sites": [["Fe", "2a", 0, 0, 0], ["Co", "4i", 0.1432, 0, 0.5753], ["Co", "4i", 0.2847, 0, 0.1434], ["Co", "4i", 0.4278, 0, 0.7135]], "relaxed_in": "r²SCAN", "starting_structure": "a calculated one from the Alexandria database"}, "values": {"magnetic_order": "ferromagnetic", "kind_of_order_is_decided_in_this_method": true, "net_moment_μB_per_formula_unit": 14.32, "magnetisation_T": 2.15, "site_moments_μB": {"Fe": 2.96, "Co1": 2.04, "Co2": 2.04, "Co3": 2.01}, "spin_polarisation_at_fermi_level_percent": -69, "list_of_orders": [{"order": "parallel spins", "energy_meV_per_magnetic_atom": 0}, {"order": "spins opposed in none of the Co1–Co3 pairs at 2.42 Å, none of the Co1–Fe pairs at 2.42 Å, none of the Co1–Co2 pairs at 2.42 Å and all of the Co1–Co3 pairs at 2.44 Å", "energy_meV_per_magnetic_atom": 191}, {"order": "spins opposed in half of the Co1–Co3 pairs at 2.42 Å, half of the Co1–Fe pairs at 2.42 Å, none of the Co1–Co2 pairs at 2.42 Å and none of the Co1–Co3 pairs at 2.44 Å", "energy_meV_per_magnetic_atom": 212}, {"order": "spins opposed in all of the Co1–Co3 pairs at 2.42 Å, none of the Co1–Fe pairs at 2.42 Å, none of the Co1–Co2 pairs at 2.42 Å and none of the Co1–Co3 pairs at 2.44 Å", "energy_meV_per_magnetic_atom": 222}, {"order": "Co opposed to Fe (spins opposed in none of the Co1–Co3 pairs at 2.42 Å, all of the Co1–Fe pairs at 2.42 Å, none of the Co1–Co2 pairs at 2.42 Å and none of the Co1–Co3 pairs at 2.44 Å) (2.2 μB on Fe)", "energy_meV_per_magnetic_atom": 256}]}, "ground_state": {"method": "r²SCAN", "program": "dft", "energy_above_hull_meV_per_atom": 6}, "notes_on_the_results": {"notes": ["By their coarse meshes of k-points, the list's energies can be several meV off.", "The polarisation is averaged over about 0.1 eV, and is negative since it favours the minority spin.", "This is the lowest state found from 36 collinear starts. The list's distances and energies, per Fe or Co atom, are from rougher runs with fewer k-points, on the structure relaxed from parallel spins. With the two compared states relaxed and with the full k-points, the best other state lies 174 meV per Fe or Co atom higher. The list leaves out further states, from +255 up."]}}